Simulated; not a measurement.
{"formula": "Pd3Bi", "space_group": "Pmmn", "property": "relaxed structure and formation energy", "method": {"name": "r²SCAN", "program": "dft", "known_error": "On compounds other than oxides and halides in our tests, it missed measured formation enthalpies by 0.06 eV per atom and volumes by 1.6% on average. Its competing phases and elements may have used any of our builds. Put on one zero, their energies agreed within 0.13 meV per atom in nine of ten, but about one magnetic run in fifty ended in another state."}, "notes": ["A learned potential took the relaxation's first steps, and DFT finished it. No distortion of lower symmetry was looked for, except any that an order of spins or orbitals brings, so the crystal may be unstable against one.", "The values with spin–orbit coupling rest on a further run, with no atom moved. All the others leave it out. In our tests on four compounds of Pb, formation energies lay 0.12 eV per atom below measured enthalpies on average without the coupling, and 0.03 below with it.", "The hull is built from a list of measured and predicted phases of these elements, in the same method. Most of those were relaxed by a learned potential and then loosely by DFT, which in a few left the potential's cell as it was.", "In our tests the cohesive energies of 22 transition metals missed by 0.4 eV per atom on average, and a compound carries its elements' errors in proportion.", "Without spin–orbit coupling, which lowers free atoms of Tl, Pb, Bi and Po, the cohesive energy is too high.", "The states at the Fermi level are averaged over about 0.1 eV.", "A label such as Pd1 counts that element's sites, in the structure's order.", "The formation energy is relative to fcc Pd (ferromagnetic in r²SCAN, unlike the real metal; the moments lower that metal by about 10 meV per Pd atom) and rhombohedral Bi."], "values": {"formation_energy_eV_per_atom": -0.238, "energy_above_hull_meV_per_atom": 0, "cohesive_energy_eV_per_atom": 3.88, "band_gap_eV": 0.0, "states_at_fermi_level_per_eV_per_atom": 0.49, "unenhanced_sommerfeld_coefficient_mJ_per_K2_per_mol_of_atoms": 1.15, "density_g_per_cm3": 12.7, "volume_Å3_per_atom": 17.27, "magnetic_order": "none", "formation_energy_with_spin_orbit_eV_per_atom": -0.178, "band_gap_with_spin_orbit_eV": 0.0, "states_at_fermi_level_with_spin_orbit_per_eV_per_atom": 0.51, "dimensions_of_bonding": 3, "is_polar": false, "nearest_neighbours_Å": {"Pd–Pd": 2.86, "Pd–Bi": 2.87}, "neighbours": {"Pd1": "8 Pd (2 at 2.86, 4 at 2.87 and 2 at 2.95 Å) and 4 Bi (2 at 2.90 and 2 at 2.99 Å) [anticuboctahedron]", "Pd2": "8 Pd at 2.86 to 2.95 Å and 4 Bi (3 at 2.87 and 1 at 2.94 Å) [anticuboctahedron]", "Bi": "12 Pd at 2.87 to 2.99 Å [anticuboctahedron]"}, "lowest_mixture_of_other_formulas": [{"formula": "Pd5Bi2", "space_group": "C2/m", "share_of_atoms": 0.7, "formation_energy_eV_per_atom": -0.256, "structure_is_from": "the Materials Project"}, {"formula": "Pd5Bi", "space_group": "C2/m", "share_of_atoms": 0.3, "formation_energy_eV_per_atom": -0.195, "structure_is_from": "Alexandria"}], "energy_above_that_mixture_meV_per_atom": 0}, "structure": {"origin_choice": 2, "cell": {"a": 4.74, "b": 5.792, "c": 5.034}, "sites": [["Pd", "2a", 0.25, 0.25, 0.1826], ["Pd", "4e", 0.25, 0.0005, 0.6719], ["Bi", "2b", 0.25, 0.75, 0.1805]], "relaxed_in": "r²SCAN", "before_relaxation": {"source": "a calculated one from the Open Quantum Materials Database", "space_group": "Pmmn", "origin_choice": 2, "cell": {"a": 4.768, "b": 5.847, "c": 5.062}, "sites": [["Pd", "2a", 0.25, 0.25, 0.1849], ["Pd", "4e", 0.25, 0.0003, 0.6723], ["Bi", "2b", 0.25, 0.75, 0.1792]]}}, "notes_on_the_results": {"notes": ["Another structure of this formula, one from the Materials Project in space group Pmma, lies 2 meV per atom below the crystal, which counts as a tie, and has nearly the same volume.", "No lower state came from starting with parallel spins."]}, "run_times": {"relaxation_and_ground_state": ["The learned potential PET-MAD, first guess at the structure, which DFT may not use (8 atoms): 12 s on 4 vCPUs (AMD EPYC).", "r²SCAN single point, 5 runs (8 atoms): from 9 s (240 k-points, light settings) to 22 s (588 k-points) on 4 vCPUs (AMD EPYC), summing to 73 s.", "r²SCAN relaxation, 2 runs (8 atoms): 7 s (256 k-points, 5 steps) and 13 s (588 k-points, 4 steps) on 16 vCPUs (AMD EPYC).", "r²SCAN single point with band energies (8 atoms, 336 k-points, bands at 270 k-points): 12 s on 16 vCPUs (AMD EPYC).", "r²SCAN single point with density of states (8 atoms, 180 k-points, 1,440-point k-mesh for the density of states): 12 s on 16 vCPUs (AMD EPYC).", "r²SCAN+SOC single point with density of states (8 atoms, 180 k-points, 1,440-point k-mesh for the density of states): 36 s on 16 vCPUs (AMD EPYC).", "Together these used 27 vCPU-minutes."]}}